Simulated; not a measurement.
{"formula": "Cs2GeOSeS", "space_group": "C2/m", "property": "effective masses", "method": {"name": "r²SCAN+rVV10 without spin–orbit coupling or phonons, as the bare bands' conductivity masses, averaged over each edge's carriers at 300 K", "program": "The DFT code and BoltzTraP2 26.3.1", "known_error": "In our tests against HSE06 with spin–orbit coupling, r²SCAN's mean masses were 8% off for the electrons of 12 semiconductors and 13% off for the holes of nine, which were mostly too light."}, "notes": ["A carrier's mass is the harmonic mean over directions.", "The distance to the next band is the least at one k-point, among the states within 0.1 eV of the edge.", "Coordinates of k are in the reciprocal axes of the conventional cell.", "The remaining notes are on the crystal's structure and ground state.", "The gap in r²SCAN+rVV10 is typically 20 to 30% too narrow, by our tests."], "structure": {"cell": {"a": 13.981, "b": 7.045, "c": 9.975, "beta": 129.52}, "sites": [["Cs", "4i", 0.0651, 0, 0.3231], ["Cs", "4i", 0.2677, 0, 0.166], ["Ge", "4i", 0.3963, 0, 0.8354], ["O", "4g", 0, 0.3182, 0], ["Se", "4i", 0.4034, 0, 0.6123], ["S", "4i", 0.2167, 0, 0.7702]], "relaxed_in": "r²SCAN+rVV10", "starting_structure": "a calculated one from the Open Quantum Materials Database"}, "values": {"electron_mass_mₑ": 0.46, "electron_masses_by_direction_mₑ": {"at 8° from c": 0.3, "at 8° from the normal to the bc plane": 0.52, "along b": 0.81}, "electron_density_of_states_mass_mₑ": 0.47, "effective_density_of_conduction_states_at_300_K_per_cm3": 8.1e+18, "conduction_bottom_at": "Γ", "distance_to_the_next_conduction_band_eV": 0.97, "hole_mass_mₑ": 1.6, "hole_masses_by_direction_mₑ": {"along b": 0.68, "at 13° from c": 3.5, "at 13° from the normal to the bc plane": 9.0}, "hole_density_of_states_mass_mₑ": 2.3, "effective_density_of_valence_states_at_300_K_per_cm3": 8.6e+19, "valence_top_at": "zone-boundary point k = (1, 0, 0)", "distance_to_the_next_valence_band_eV": 0.03}, "ground_state": {"method": "r²SCAN+rVV10", "program": "dft", "energy_above_hull_meV_per_atom": 17, "magnetic_order": "none"}, "run_times": {"this_property": ["r²SCAN+rVV10 single point with band energies, 6 runs (12 atoms, 36 k-points): from 16 s to 46 s (both of those: bands at 320 k-points) on 16 vCPUs, summing to 2.4 min.", "BoltzTraP2, band interpolation and Boltzmann transport (12 atoms, 5 bands, 664 irreducible k-points): 20 s on 4 vCPUs (AMD EPYC).", "Together these used 40 vCPU-minutes."]}}